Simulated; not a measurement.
{"formula": "La6MnBi2", "space_group": "P-62m", "property": "magnetic ground state among collinear orders", "method": {"name": "r²SCAN+rVV10", "program": "dft", "known_error": "On metals of V to Ni other than oxides and halides in our tests, it told rightly whether a magnet has a net moment or is an antiferromagnet in 82 of 96, made strong magnets' net moments 14% too large on average, and gave moments to 13 of 22 that have no magnetic order. Its competing phases and elements may have used any of our builds. Put on one zero, their energies agreed within 0.13 meV per atom in nine of ten, but about one magnetic run in fifty ended in another state."}, "notes": ["The moments are spins alone, and a site's is that within a sphere whose radius is about 0.4 of its atom's shortest bond.", "A label such as La1 counts that element's sites, in the structure's order.", "The values with spin–orbit coupling rest on a further run, with no atom moved and the spins started along c. All the others leave it out.", "The polarisation is averaged over about 0.1 eV.", "Moments that are too large can reverse the polarisation's sign, as they do in iron.", "In our tests, without rVV10, r²SCAN made most magnetic metals' net moments too large, a few by over half. A weak moment can be several times too large, and even a large one may not be real."], "caution": "Some of these results are doubtful; see the notes after them.", "values": {"magnetic_order": "ferrimagnetic", "kind_of_order_is_decided_in_this_method": true, "net_moment_μB_per_formula_unit": 1.37, "magnetisation_T": 0.053, "site_moments_μB": {"La1": 0.43, "La2": 0.34, "Mn": -4.1}, "spin_polarisation_at_fermi_level_percent": 9, "with_spin_orbit": {"sizes_of_spin_moments_μB": {"La": 0.38, "Mn": 4.1}, "net_spin_moment_μB_per_formula_unit": 1.36}, "without_it_on_the_same_k_points": {"sizes_of_spin_moments_μB": {"La": 0.38, "Mn": 4.1}, "net_spin_moment_μB_per_formula_unit": 1.35}, "list_of_orders": [{"order": "parallel spins on Mn", "energy_meV_per_magnetic_atom": 0}, {"order": "spins opposed in none of the Mn–Mn pairs at 4.59 Å and 1/3 at 8.74 Å", "energy_meV_per_magnetic_atom": 16.8}, {"order": "spins opposed in none of the Mn–Mn pairs at 4.59 Å and 2/3 at 8.74 Å", "energy_meV_per_magnetic_atom": 20}, {"order": "spins opposed in all of the Mn–Mn pairs at 4.59 Å and none at 8.74 Å", "energy_meV_per_magnetic_atom": 160}]}, "structure": {"cell": {"a": 8.745, "c": 4.593}, "sites": [["La", "3f", 0.4104, 0, 0], ["La", "3g", 0.7602, 0, 0.5], ["Mn", "1a", 0, 0, 0], ["Bi", "2d", "1/3", "2/3", 0.5]], "relaxed_in": "r²SCAN+rVV10", "starting_structure": "a calculated one from the Alexandria database"}, "ground_state": {"method": "r²SCAN+rVV10", "program": "dft", "energy_above_hull_meV_per_atom": 24}, "notes_on_the_results": {"notes": ["By their coarse meshes of k-points, the list's energies can be several meV off.", "The largest moments, on Mn, are outweighed by an opposed spin that is spread over the other atoms and between them.", "This is the lowest state found from six collinear starts. The list's distances and energies, per Mn, are from rougher runs with fewer k-points, on the structure relaxed from parallel spins. With the two compared states relaxed and with the full k-points, the best other state of short period whose large spins aren't parallel (spins opposed in none of the pairs at 4.59 Å and 2/3 at 8.74 Å) lies 14.9 meV per Mn higher. An order that turns over less often, as with two layers up and two down, or unevenly, as with one spin in four, lies closer to parallel spins, at +13.6 meV per Mn with the full k-points, but isn't counted as the best other state. The list leaves out further states, from +217 up."]}}